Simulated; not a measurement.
{"material": "amorphous SiO₂/largely crystalline HfO₂ with an oxide layer of 75% Gd and 25% In", "family": "dipole layers between amorphous silica and largely crystalline hafnia", "design": {"dopant": "Gd", "codopant": "In", "share": 25}, "added_cations_1e14_per_cm2": {"Gd": 5.44, "In": 1.81}, "method": "Learned potentials made this structure. NEP89 quenched the two films, and PET-MAD relaxed them, and then, with every mass set to 25 u, melted the middle of the stack at 5000 K, held it at 3200 K for 4.5 ps, cooled it to 1400 K in 9 ps and then to 100 K, and relaxed it. r²SCAN in VASP at 420 eV (PAW, Γ point, dipole correction) then relaxed it for up to 12 steps, towards 0.12 eV/Å. Atoms tagged 0 stayed where the potentials put them, and those tagged 2 moved as one body. A threshold shift is the vacuum step of a blank, which is the same stack with a layer of HfO₂, less this stack's. The learned potential is poor for open 4f shells, so it melted Y in place of Gd, and only the DFT relaxation tells the two apart. There Gd is trivalent, with its 4f electrons held in the core, so their levels are left out of the gap. Our DFT code has no PAW file of Eu, Gd or Yb with 4f in the core, so VASP calculated these cells. The undoped ones are our DFT code's.", "check_against_measurements": "This method missed its check: for six elements, differences between mean shifts were 0.32 V off, where 0.25 was allowed and predicting no change gives 0.44. That supports a large change's direction, and not its size. The other quantities are unchecked. Measured with Gd alone, in other stacks: about −0.35 V from a cap of unknown dose, though +0.11 V without the gate's silicon overlayer (Caraveo-Frescas et al., Applied Physics Letters, 2012). No measured shift was compared for In.", "limits": "There is no silicon channel, gate metal or fixed charge, and the layer was put at the interface by hand. The potentials have no explicit long-range electrostatics. PET-MAD's energies favour large dipoles more than r²SCAN's do, so it probably exaggerates differences between layers. The slab's free faces can set its gap. The melt's height is fixed by an assumed volume for each oxide, which the added thickness mostly repeats.", "note": "This is one small glass. Its step scatters from glass to glass by 0.6 to 1.2 V, depending on the layer, so only the mean of many is a prediction. A state's shares are of its weight inside VASP's PAW spheres, and another division would give other shares.", "zero_of_the_shifts": "The blank only adds HfO₂ to HfO₂, which should shift nothing, yet its vacuum step lies 0.26 ± 0.05 V from that of the stack with no layer, for an unknown cause. So the zero of these shifts is unsure by about that much, and those from the blank were mostly more negative than the measured ones.", "threshold_shift_of_all_cells_V": {"mean": -0.324, "standard_error": 0.075, "cells": 127, "mean_from_the_stack_with_no_layer": -0.064}, "r2SCAN": {"vacuum_step_hafnia_less_silica_eV": -1.074, "slab_gap_eV": 3.621, "highest_filled_state_shares": {"Si": 0.0, "O": 0.91, "Hf": 0.07, "In": 0.0, "Gd": 0.03}, "lowest_empty_state_shares": {"Si": 0.01, "O": 0.4, "Hf": 0.09, "In": 0.43, "Gd": 0.07}, "threshold_shift_V": -0.322, "largest_force_left_eV_per_angstrom": 0.09, "dopants": {"Gd": {"effective_coordination_number": 4.88, "oxygen_bond_angstrom": 2.247, "share_of_its_oxygens_on_Si": 0.35, "share_of_its_oxygens_on_Hf": 0.45}, "In": {"effective_coordination_number": 4.01, "oxygen_bond_angstrom": 2.1, "share_of_its_oxygens_on_Si": 0.14, "share_of_its_oxygens_on_Hf": 0.57}}, "Si_O_Si_bridges": 44, "oxygens_on_one_Si": 8, "O_O_bonds": 0}, "structure_from_the_learned_potentials": {"cell_angstrom": [10.5, 10.5, 29.0], "elements": "Si O O Si O O O O O O O O O O Si O O O O Si O Si O Si O O O Si O O Si O Si Si O O O O O Si O O Si Si Si Si Si O O O O O O Si Si O O O Si Si Si Si O O O O O O Si Si O O O O Hf O O Hf Hf O O Hf O O O O O Hf Hf O O Hf Hf O O Hf O O O O O Hf O O O Hf Hf Hf O O Hf O O O Hf O O O O O O O O Hf O Hf Hf Hf Hf O O O O O O O O Hf Hf Hf Hf O O O O O In Gd Gd O O Gd In Gd O O O O Gd O O O O Gd", "tags": "10011111001101001000000010101101100110010001010000011001001111001111100122122122222111111222112121112121222112121222112211221121211122121222111111111111111111111111", "positions_angstrom": [[6.022, 5.55, 9.67], [6.033, 1.217, 6.209], [3.886, 8.082, 8.525], [3.905, 5.91, 11.907], [2.814, 5.341, 10.806], [1.119, 3.58, 11.501], [10.051, 0.167, 9.91], [6.616, 4.133, 10.216], [4.447, 2.524, 7.936], [1.002, 2.716, 5.172], [4.191, 4.87, 13.142], [8.494, 3.014, 12.003], [8.086, 0.843, 7.895], [1.488, 7.828, 9.641], [3.244, 1.565, 8.465], [6.092, 9.52, 7.741], [0.717, 6.386, 11.746], [9.304, 9.105, 7.944], [6.905, 5.936, 5.938], [1.547, 9.244, 5.776], [5.449, 5.414, 8.188], [9.769, 4.477, 8.405], [0.288, 3.91, 7.305], [2.596, 6.413, 5.899], [6.22, 10.322, 12.467], [10.462, 9.365, 5.497], [7.655, 9.998, 10.103], [6.982, 0.121, 6.911], [3.839, 4.602, 18.874], [5.127, 6.125, 10.873], [2.14, 1.703, 5.787], [8.476, 5.53, 11.367], [8.053, 6.99, 10.793], [4.805, 9.402, 8.712], [7.857, 9.764, 5.843], [8.967, 3.543, 9.439], [3.552, 7.271, 12.724], [8.753, 5.523, 7.715], [1.642, 5.239, 5.301], [2.046, 2.183, 11.388], [5.622, 3.816, 6.036], [9.032, 7.354, 5.88], [8.516, 5.862, 6.151], [9.31, 10.093, 14.213], [4.952, 2.414, 6.385], [10.385, 10.456, 11.482], [9.152, 8.893, 6.309], [4.192, 6.049, 5.88], [2.104, 0.169, 5.235], [2.278, 7.878, 5.194], [9.487, 4.816, 5.29], [2.572, 1.938, 9.879], [0.734, 9.033, 11.73], [5.515, 5.344, 6.552], [2.284, 7.912, 8.276], [5.225, 9.351, 10.269], [2.138, 6.531, 7.454], [2.01, 1.713, 7.423], [8.768, 10.276, 8.971], [0.438, 7.696, 10.816], [1.232, 5.067, 10.834], [8.133, 3.981, 10.811], [3.814, 0.082, 8.303], [1.738, 9.137, 7.38], [0.371, 5.193, 9.472], [9.196, 10.403, 12.563], [7.159, 6.707, 9.486], [0.842, 1.176, 11.916], [6.574, 9.437, 11.186], [0.465, 4.179, 5.715], [3.65, 2.209, 5.438], [7.198, 8.01, 11.721], [7.284, 10.139, 23.761], [2.037, 3.128, 23.779], [7.33, 8.453, 19.697], [2.037, 10.132, 23.767], [4.48, 6.624, 23.828], [1.987, 8.438, 19.673], [5.909, 3.128, 22.287], [9.724, 3.131, 23.825], [7.284, 3.135, 23.755], [0.664, 10.133, 22.295], [9.726, 6.635, 23.819], [0.566, 8.408, 18.235], [3.261, 6.883, 19.779], [6.161, 5.024, 18.043], [1.342, 3.198, 14.499], [4.764, 3.318, 17.513], [7.384, 4.97, 19.688], [2.036, 6.635, 23.777], [4.48, 3.122, 23.823], [0.666, 3.134, 22.304], [2.026, 4.993, 19.651], [8.558, 6.74, 19.804], [10.049, 4.882, 22.009], [7.448, 8.062, 16.28], [2.073, 8.38, 21.815], [0.592, 1.136, 18.042], [3.11, 9.831, 18.696], [6.027, 9.628, 15.946], [7.321, 8.382, 21.81], [7.798, 4.867, 16.357], [10.047, 8.384, 22.003], [0.768, 6.623, 20.169], [2.076, 4.885, 21.822], [8.579, 8.383, 23.392], [3.328, 1.375, 23.4], [7.073, 1.187, 19.556], [6.083, 6.604, 20.194], [7.322, 4.89, 21.806], [2.005, 1.39, 19.3], [4.48, 10.125, 23.825], [6.102, 8.066, 18.064], [9.726, 10.133, 23.818], [8.576, 1.383, 23.389], [7.32, 1.383, 21.803], [9.074, 6.608, 16.481], [8.564, 8.626, 17.943], [10.048, 1.386, 22.005], [4.793, 1.376, 22.004], [5.778, 1.55, 18.03], [8.576, 10.109, 20.076], [4.798, 4.879, 22.012], [3.328, 8.374, 23.401], [6.57, 3.133, 20.117], [4.767, 6.479, 18.547], [8.576, 4.882, 23.392], [9.863, 10.185, 18.563], [5.91, 10.128, 22.292], [1.256, 3.163, 20.091], [6.022, 10.061, 20.144], [1.874, 6.446, 14.891], [2.072, 1.387, 21.815], [4.796, 8.376, 22.01], [8.732, 4.682, 18.221], [7.286, 6.634, 23.771], [3.833, 4.342, 16.005], [0.667, 6.633, 22.3], [5.915, 6.629, 22.298], [3.332, 4.876, 23.405], [9.924, 6.685, 18.338], [3.844, 7.258, 16.987], [0.97, 5.346, 17.951], [8.316, 0.954, 17.947], [8.271, 8.982, 14.744], [4.9, 1.482, 15.033], [4.235, 9.348, 17.028], [4.13, 6.321, 14.975], [3.532, 3.003, 14.205], [9.413, 7.768, 10.368], [8.87, 1.054, 14.823], [1.786, 8.266, 13.811], [4.981, 10.212, 14.012], [9.855, 2.671, 13.632], [0.312, 9.654, 14.514], [9.253, 4.156, 15.169], [3.188, 2.208, 18.01], [0.874, 10.152, 20.172], [6.99, 1.247, 16.146], [3.539, 9.067, 14.919], [3.254, 1.963, 12.366], [6.534, 6.392, 15.623], [6.54, 3.347, 16.158], [0.848, 4.832, 15.789]]}, "structure_after_r2SCAN": {"cell_angstrom": [10.5, 10.5, 29.0], "elements": "Si O O Si O O O O O O O O O O Si O O O O Si O Si O Si O O O Si O O Si O Si Si O O O O O Si O O Si Si Si Si Si O O O O O O Si Si O O O Si Si Si Si O O O O O O Si Si O O O O Hf O O Hf Hf O O Hf O O O O O Hf Hf O O Hf Hf O O Hf O O O O O Hf O O O Hf Hf Hf O O Hf O O O Hf O O O O O O O O Hf O Hf Hf Hf Hf O O O O O O O O Hf Hf Hf Hf O O O O O In Gd Gd O O Gd In Gd O O O O Gd O O O O Gd", "tags": "10011111001101001000000010101101100110010001010000011001001111001111100122122122222111111222112121112121222112121222112211221121211122121222111111111111111111111111", "positions_angstrom": [[6.028, 5.655, 9.647], [6.033, 1.217, 6.209], [3.886, 8.082, 8.525], [3.899, 6.184, 11.806], [2.827, 5.519, 10.738], [1.262, 3.663, 11.52], [10.082, 0.257, 9.843], [6.582, 4.247, 10.253], [4.447, 2.524, 7.936], [1.002, 2.716, 5.172], [4.236, 5.188, 13.057], [8.461, 3.126, 12.019], [8.086, 0.843, 7.895], [1.473, 7.857, 9.635], [3.244, 1.565, 8.465], [6.092, 9.52, 7.741], [0.69, 6.42, 11.723], [9.304, 9.105, 7.944], [6.905, 5.936, 5.938], [1.547, 9.244, 5.776], [5.449, 5.414, 8.188], [9.769, 4.477, 8.405], [0.288, 3.91, 7.305], [2.596, 6.413, 5.899], [6.293, 10.504, 12.376], [10.462, 9.365, 5.497], [7.691, 10.006, 10.077], [6.982, 0.121, 6.911], [3.89, 5.227, 18.794], [5.126, 6.332, 10.78], [2.14, 1.703, 5.787], [8.464, 5.618, 11.358], [8.048, 7.078, 10.782], [4.805, 9.402, 8.712], [7.857, 9.764, 5.843], [8.931, 3.585, 9.45], [3.526, 7.563, 12.569], [8.753, 5.523, 7.715], [1.642, 5.239, 5.301], [2.146, 2.234, 11.407], [5.622, 3.816, 6.036], [9.032, 7.354, 5.88], [8.516, 5.862, 6.151], [9.316, 10.417, 14.099], [4.952, 2.414, 6.385], [10.417, 10.577, 11.414], [9.152, 8.893, 6.309], [4.192, 6.049, 5.88], [2.104, 0.169, 5.235], [2.278, 7.878, 5.194], [9.487, 4.816, 5.29], [2.657, 1.976, 9.9], [0.722, 9.13, 11.692], [5.515, 5.344, 6.552], [2.284, 7.912, 8.276], [5.236, 9.404, 10.264], [2.138, 6.531, 7.454], [2.01, 1.713, 7.423], [8.794, 10.294, 8.952], [0.437, 7.759, 10.827], [1.27, 5.142, 10.808], [8.105, 4.072, 10.812], [3.814, 0.082, 8.303], [1.738, 9.137, 7.38], [0.378, 5.177, 9.465], [9.198, 10.596, 12.447], [7.192, 6.784, 9.446], [0.934, 1.236, 11.857], [6.592, 9.516, 11.164], [0.465, 4.179, 5.715], [3.65, 2.209, 5.438], [7.183, 8.081, 11.724], [7.348, 10.783, 23.626], [2.1, 3.772, 23.643], [7.384, 9.091, 19.564], [2.1, 10.777, 23.631], [4.544, 7.269, 23.692], [2.023, 9.064, 19.548], [5.972, 3.772, 22.152], [9.788, 3.776, 23.689], [7.348, 3.779, 23.62], [0.727, 10.777, 22.16], [9.789, 7.279, 23.683], [0.589, 9.018, 18.116], [3.283, 7.502, 19.656], [6.217, 5.643, 17.947], [1.391, 3.575, 14.485], [4.844, 3.896, 17.508], [7.44, 5.595, 19.573], [2.1, 7.279, 23.642], [4.544, 3.767, 23.687], [0.73, 3.778, 22.168], [2.085, 5.632, 19.557], [8.593, 7.376, 19.634], [10.113, 5.527, 21.874], [7.464, 8.556, 16.187], [2.136, 9.025, 21.68], [0.652, 1.764, 17.934], [3.167, 10.348, 18.539], [6.112, 10.125, 15.791], [7.384, 9.026, 21.675], [7.846, 5.381, 16.291], [10.111, 9.028, 21.868], [0.809, 7.258, 20.051], [2.139, 5.529, 21.687], [8.642, 9.027, 23.257], [3.392, 2.019, 23.265], [7.141, 1.82, 19.456], [6.139, 7.238, 20.08], [7.386, 5.535, 21.671], [2.004, 2.037, 19.253], [4.543, 10.769, 23.69], [6.134, 8.659, 17.963], [9.789, 10.777, 23.683], [8.639, 2.027, 23.254], [7.383, 2.028, 21.668], [9.081, 7.13, 16.436], [8.583, 9.29, 17.779], [10.112, 2.03, 21.87], [4.856, 2.02, 21.868], [5.836, 2.112, 17.961], [8.647, 10.719, 19.947], [4.862, 5.523, 21.877], [3.392, 9.019, 23.265], [6.585, 3.769, 19.985], [4.812, 7.078, 18.473], [8.64, 5.527, 23.257], [9.904, 10.815, 18.424], [5.974, 10.773, 22.157], [1.276, 3.811, 19.988], [6.103, 10.689, 20.024], [1.947, 6.849, 14.837], [2.136, 2.032, 21.68], [4.86, 9.021, 21.874], [8.775, 5.211, 18.15], [7.349, 7.278, 23.636], [3.872, 4.786, 15.96], [0.73, 7.278, 22.165], [5.978, 7.273, 22.162], [3.395, 5.52, 23.27], [9.997, 7.293, 18.23], [3.93, 7.765, 16.86], [1.017, 5.945, 17.884], [8.4, 1.636, 17.875], [8.308, 9.282, 14.593], [4.959, 1.923, 14.981], [4.312, 9.865, 16.882], [4.253, 6.741, 14.874], [3.557, 3.395, 14.165], [9.414, 7.846, 10.381], [8.868, 1.378, 14.7], [1.86, 8.687, 13.775], [4.994, 10.736, 13.846], [9.91, 3.026, 13.635], [0.334, 10.07, 14.447], [9.276, 4.582, 15.119], [3.285, 2.794, 18.048], [0.928, 10.782, 20.042], [7.031, 1.773, 16.056], [3.618, 9.526, 14.779], [3.333, 2.022, 12.435], [6.589, 6.872, 15.525], [6.552, 3.897, 16.116], [0.904, 5.25, 15.765]]}, "run_times": ["melt and quench of 2 cells with the learned potential PET-MAD, 64 runs (164 atoms): 2,525 to 8,018 s each on 4 vCPUs (AMD EPYC, Intel Xeon).", "r²SCAN relaxation in VASP, 128 runs (164 atoms): 1,011 to 12,956 s each on 16 vCPUs (AMD EPYC, Intel Xeon).", "HSE06 single point in VASP, 4 runs (164 atoms): 1,352 to 2,880 s each on 16 vCPUs (AMD EPYC)."]}